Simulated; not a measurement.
{"formula": "Co5RhIr4", "space_group": "P-1", "property": "orbital make-up of the electronic states", "method": {"name": "r²SCAN, with Löwdin's projections of the states", "program": "our DFT code", "known_error": "In our tests on 61 crystals, our DFT code and VASP agreed within 0.05 eV on a centre and 1 point on a share nine times in ten, but another choice of orbitals often changes a share by 10 to 60% of itself, and typically moves a centre by 0.1 eV, or by 0.3 for an early metal's d and 0.7 for a metal's p."}, "notes": ["Our DFT code projects the states on free atoms' orbitals, made orthogonal by Löwdin's method, and our own script averages over energy, so counts and shares are approximate.", "A shell's centre is the mean energy of the middle 80% of its filled states, over all its element's atoms, and its marks are the means around their 10% and 90% points. Its count includes its share of the bonds, so a formally empty shell has one too.", "Energies are from the Fermi level, and states are counted down to −12 eV. A shell may have gaps between its marks, so its centre is a mean and needn't be a level. Weight in a distant band can pull a mark far out, and the centre too.", "Densities of states are of both spins, and are converged to about 5%, except beside narrow peaks and in dips. Those at the Fermi level are averaged over about 0.1 eV, so beside a steep edge they take in its tail.", "The rest of the states lies in shells that aren't named, such as most elements' outer s, or in no orbital, as between the atoms. Most metals' empty p shells aren't projected on, so their neighbours' counts and shares take in part of that weight.", "These states are calculated without spin–orbit coupling, which would split Ir 5d.", "The remaining notes are on the crystal's structure and ground state.", "r²SCAN puts the magnetic metals Cr, Fe and Co too low in energy beside many of their compounds, so one that has been made can seem unstable, most of all where that element is among its competing phases.", "r²SCAN can give a metal moments that are too large, or that the real one lacks, and can choose the wrong order."], "caution": "The crystal's structure or ground state is in some doubt; see the notes after the results.", "values": {"filled_shells": {"Co 3d": {"electrons_per_atom": 7.6, "centre_eV": -3.06, "lower_mark_eV": -5.5, "upper_mark_eV": -0.8}, "Rh 4d": {"electrons_per_atom": 8.3, "centre_eV": -3.03, "lower_mark_eV": -5.7, "upper_mark_eV": -0.7}, "Ir 5d": {"electrons_per_atom": 8.0, "centre_eV": -3.55, "lower_mark_eV": -6.1, "upper_mark_eV": -0.8}}, "states_at_the_fermi_level_per_eV_per_atom": 0.76, "mean_states_per_eV_per_atom_in_ranges_from_the_fermi_level": {"−1.5 to 0 eV": 1.22, "−0.3 to 0 eV": 0.89, "0 to 0.3 eV": 0.97, "0 to 1.5 eV": 1.16}, "shares_at_the_fermi_level_percent": {"Co 3d": 51, "Ir 5d": 33, "Rh 4d": 9, "the rest": 7}, "states_at_the_fermi_level_per_eV_per_atom_of_its_element": {"Co 3d": 0.78, "Rh 4d": 0.67, "Ir 5d": 0.63}}, "structure": {"cell": {"a": 4.412, "b": 5.166, "c": 6.011, "alpha": 76.55, "beta": 74.17, "gamma": 77.29}, "sites": [["Co", "1a", 0, 0, 0], ["Co", "2i", 0.199, 0.8007, 0.5981], ["Co", "2i", 0.3987, 0.6017, 0.2018], ["Rh", "1c", 0, 0.5, 0], ["Ir", "2i", 0.2, 0.3, 0.5994], ["Ir", "2i", 0.4025, 0.1013, 0.1988]], "relaxed_in": "r²SCAN", "starting_structure": "a calculated one from the Alexandria database"}, "ground_state": {"method": "r²SCAN", "program": "our DFT code", "energy_above_hull_meV_per_atom": 73, "magnetic_order": "antiferromagnetic"}, "notes_on_the_results": {"notes": ["Within 1.5 eV of the Fermi level the density of states, per eV and atom and averaged over about 0.1 eV, is highest (1.89) at +0.70 eV. It stays above half of that from +0.12 to +1.08 eV. Within 1.5 eV of the Fermi level it is lowest (0.43) at the upper end of that range.", "The remaining notes are on the crystal's structure and ground state.", "Against the structure on which the magnetic orders were first compared, the lowest one's relaxation strains the crystal by up to 3.3%."]}, "run_times": {"this_property": ["Our DFT code, r²SCAN single point with density of states (20 atoms, 180 k-points, 1,320-point k-mesh for the density of states, spin-polarised): 8.3 min on 16 vCPUs (AMD EPYC)."]}}